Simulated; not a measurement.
{"formula": "Tb2S3", "space_group": "Pnma", "property": "point defect", "of": {"defect": "interstitial Tb"}, "method": {"name": "r²SCAN supercell at one k-point, searched from several starting structures in PBEsol, corrected for its size, and set against HSE06's band edges, with the 4f electrons of Tb held in the core, as many as Tb³⁺ has", "program": "VASP 6.6.1, with our DFT code for the band edges and the permittivity, and pydefect 0.10.1 for the correction", "known_error": "This sort of defect wasn't checked systematically, but donors' levels deeper than 0.1 eV were 0.4 eV from measured ones on average, and anion vacancies' 0.6 eV; any level at which the 4f shell of Tb gains or loses an electron is missing, and so is any charge that needs one; formation energies were 0.5 eV off for Schottky and Frenkel pairs, nearly all in halides, and a like calculation of neutral oxygen vacancies was 0.8 eV off."}, "notes": ["Charges from +3 to +1 were calculated, in a supercell of 60 atoms whose images lie 10.5 Å apart. There, at one mean-value k-point, away from Γ, VASP relaxed eight defect structures with PBEsol, and then, with r²SCAN, the best at each charge that the defect held. A relaxation stops, often at its first step in the second functional, once it is predicted to gain under 4 meV more in the first or 8 meV in the second, and that gain is counted. One that runs out of steps may have up to 50 meV left. The size correction (after Kumagai and Oba) uses a static permittivity of 16.9 to 18.4 by axis.", "Aligned by the mean electrostatic potential, HSE06's valence-band top lies 0.35 eV below r²SCAN's, and its conduction-band bottom 0.08 eV above r²SCAN's, whose gap is 0.90 eV with the supercell's settings. The 4f electrons of Tb are held in the core, so any band edge, level or trapping that they would bring is left out. Unless it is said below, a deep level stays put while those edges move, so its depth changes by that edge's shift.", "Only its likeliest places were calculated, so a lower one may have been missed. Only the nearest neighbours are listed, so longer bonds may be left out.", "The remaining notes are on the crystal's structure and ground state.", "Tb is calculated as trivalent, with its 4f electrons held in the core, so their moment and levels are left out. Its PAW file is pslibrary's, regenerated with an added f projector that was set by agreement with VASP."], "caution": "Some of these results are doubtful; see the notes after them.", "values": {"host_band_gap_eV": 1.32, "stable_charges": [3, 2, 1, 0], "further_charges_may_be_stable": true, "transition_levels": [{"charges": "+3/+2", "above_valence_band_eV": 1.14, "below_conduction_band_eV": 0.18, "kind": "shallow donor"}, {"charges": "+2/+1", "above_valence_band_eV": 1.24, "below_conduction_band_eV": 0.08, "kind": "shallow donor"}, {"charges": "+1/0", "above_valence_band_eV": 1.3, "below_conduction_band_eV": 0.02, "kind": "shallow donor"}], "formation_energy_with_fermi_level_at_valence_band_top_eV": {"+3": -0.92, "+2": 0.23, "+1": 1.47, "0": 2.77}, "formation_energy_with_fermi_level_in_mid_gap_eV": 1.07, "growth_for_these_energies": {"favours_the_defect": "most", "chemical_potentials_from_elements_at_0_K_eV": {"Tb": -2.21}, "in_equilibrium_with": ["solid Tb₅S₇ from the Materials Project"]}, "opposite_growth": {"chemical_potentials_from_elements_at_0_K_eV": {"Tb": -5.96}, "in_equilibrium_with": ["solid TbS₂ from the Materials Project"], "adds_to_formation_energy_eV": 3.75}}, "structure": {"cell": {"a": 10.676, "b": 3.886, "c": 10.503}, "sites": [["Tb", "4c", 0.01, 0.25, 0.1866], ["Tb", "4c", 0.1919, 0.25, 0.504], ["S", "4c", 0.1193, 0.25, 0.9444], ["S", "4c", 0.2724, 0.25, 0.1961], ["S", "4c", 0.454, 0.25, 0.8731]], "relaxed_in": "r²SCAN", "starting_structure": "a calculated one from the Materials Project"}, "ground_state": {"method": "r²SCAN", "program": "our DFT code", "energy_above_hull_meV_per_atom": 0, "magnetic_order_without_4f_moments": "none"}, "notes_on_the_results": {"notes": ["The level (+3/+2) is shallow: no deeper state of its electron was found by a search that began in PBEsol, and a hydrogen-like model with a calculated band mass of 0.45 free-electron masses binds it by roughly 0.18 eV. The level (+2/+1) is shallow: no deeper state of its electron was found by a search that began in PBEsol, and a hydrogen-like model with a calculated band mass of 0.45 free-electron masses binds it by roughly 0.082 eV. The level (+1/0) is shallow: no supercell had that charge, and a hydrogen-like model with a calculated band mass of 0.45 free-electron masses binds it by roughly 0.02 eV.", "At a charge of +3, it has 5 S at 2.44 to 2.97 Å.", "From its element at 0 K, whatever else that would form, it costs 2.21 eV less.", "No run was made at a charge of 0, so a deeper state there isn't ruled out. No run was made at a negative charge, since the search stops where PBEsol shows no level of the defect's own for more electrons, so such a state isn't ruled out.", "With the Fermi level less than 0.31 eV above the valence-band top its energy is below zero, so it would form until it had pushed the Fermi level back.", "The remaining notes are on the crystal's structure and ground state.", "At its size, the gap in r²SCAN is typically 20 to 40% too narrow, by our tests, and can be under half the real one."]}, "run_times": {"this_property": ["Our DFT code, r²SCAN single point (20 atoms, 24 k-points): 10 s on 4 vCPUs (AMD EPYC).", "Our DFT code, HSE06 single point (20 atoms, 32 k-points): 84 s on 32 vCPUs (AMD EPYC).", "Our DFT code, r²SCAN single point with band energies (20 atoms, 48 k-points, bands at 4 k-points): 20 s on 4 vCPUs (AMD EPYC).", "Our DFT code, r²SCAN DFPT Γ-point phonons, permittivity and Born charges with their ground state (20 atoms, 72 k-points, 432-point k-mesh for the field's response in a reduced basis): 13 min on 16 vCPUs (AMD EPYC).", "pydefect, finite-size charge corrections, 9 runs: 2 to 3 s each on 4 vCPUs (AMD EPYC), summing to 24 s.", "Its runs, timed or not, include those on the perfect crystal, and any on an element, but not those behind its hull of competing phases."]}}